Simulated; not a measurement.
{"formula": "ZrSn(PO4)2", "space_group": "C2/m", "property": "core-level shift in X-ray photoemission", "of": {"line": "O 1s", "reference": "IrO₂, in space group 136"}, "method": {"name": "r²SCAN without spin–orbit coupling, with a core electron taken out of one atom in a supercell of 48 atoms, and the valence electrons relaxed (ΔSCF). Our own script subtracts the reference crystal's result", "program": "VASP 6.6.1, with our DFT code and pydefect 0.10.1 for a charged supercell's images", "known_error": "In our tests on 16 lines of oxides with a gap, 11 shifts were 0.4 to 1.5 eV above the measured ones, by 1.1 on average, and the others, which were Ti's and those of the narrow-gap Bi₂O₂Se, were up to 0.8 below them."}, "notes": ["The hole leaves the supercell charged. The screening part includes a correction of +0.68 eV for its periodic images, with the electrons' permittivity of 3.3 to 3.7 that our DFT code gives in r²SCAN.", "Counted from the valence band's top, as the known error's measurements of such crystals are too, a shift tells as much of that top as of the atom's charge. Counted from the Fermi level, as most spectra are, the line would lie higher by up to that top's real distance from the conduction band. The top is r²SCAN's, whose error differs between kinds of state, so a small shift between two crystals with unlike tops may be the functional's.", "The sites of O are numbered as the structure lists them, and a value without a site is the mean over its atoms.", "A positive shift is a higher binding energy than the reference's. The initial-state part is from the level's depth in the ground state, and the screening part is positive where the hole is screened less well than in the reference. Satellites, vibrations and surfaces are left out.", "The level's depth is from the crystal's own cell, and the screening part from two runs of the supercell with the same settings, with the hole and without. There the hole's atom is a species of its own, and the others may have softer PAW files.", "The reference was calculated at its measured structure.", "The remaining notes are on the crystal's structure and ground state.", "The gap in r²SCAN is typically 20 to 30% too narrow, by our tests."], "structure": {"cell": {"a": 8.357, "b": 5.371, "c": 7.499, "beta": 89.8}, "sites": [["Zr", "2a", 0, 0, 0], ["Sn", "2c", 0, 0, 0.5], ["P", "4i", 0.356, 0, 0.77], ["O", "4i", 0.2334, 0, 0.923], ["O", "4i", 0.2837, 0, 0.5866], ["O", "8j", 0.0373, 0.2647, 0.2038]], "relaxed_in": "r²SCAN", "starting_structure": "a calculated one from the Alexandria database"}, "values": {"binding_energy_from_the_valence_band_top_eV": 529.63, "binding_energy_shift_eV": -0.37, "initial_state_part_eV": -2.72, "screening_part_eV": 2.35, "binding_energy_from_the_valence_band_top_by_site_eV": {"O1": 529.72, "O2": 529.03, "O3": 529.88}, "binding_energy_shift_by_site_eV": {"O1": -0.28, "O2": -0.97, "O3": -0.12}, "initial_state_part_by_site_eV": {"O1": -2.77, "O2": -3.3, "O3": -2.41}, "screening_part_by_site_eV": {"O1": 2.49, "O2": 2.34, "O3": 2.29}, "counted_from": "the valence band's top", "reference_counted_from": "the Fermi level"}, "ground_state": {"method": "r²SCAN", "program": "our DFT code", "energy_above_hull_meV_per_atom": 59, "magnetic_order": "none"}, "run_times": {"this_property": ["Our DFT code, r²SCAN DFPT permittivity and Born charges with their ground state (12 atoms, 48 k-points, further k-points of its own for the field's response): 15 s on 16 vCPUs (AMD EPYC).", "pydefect, image-charge correction: 1 s on 4 vCPUs (Intel Xeon).", "Its runs, timed or not, include those on its reference."]}}